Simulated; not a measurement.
{"step": "(CH3)2NNH2* → CH3N(CH2)NH2* + H*", "covered_by": "(Cp)*, 3 in the cell, or 1.9 a nm²", "abbreviations": {"Cp": "cyclopentadienyl, C5H5"}, "face": "Rh(111)", "about": "Part of a network of reactions for the thermal atomic layer deposition of Rh on itself. The slab was cut from the crystal at rev-vdW-DF2's lattice (a = 3.811 Å), and is 6.6 Å thick, with its lowest 50% of atoms held. In rev-vdW-DF2's tests of this slab with Cl, CO and an adatom, a finer k-mesh than the energies' moved an energy of adsorption by up to 0.01 eV (0.6%), a wider cell (where the site was the same) by 0.04 eV (2.1%), and more held layers by 0.06 eV (3.0%), where the percentages are of those energies' mean size. The clean slab has no moment in rev-vdW-DF2, but r²SCAN+rVV10 has a magnetic state that is 3 meV an atom lower, which isn't used.", "method": "Plane-wave PAW DFT in our DFT code. rev-vdW-DF2 made the structures and vibrations, from starts that learned potentials proposed, and r²SCAN+rVV10, optB88-vdW and RPBE are single points on those structures. optB88-vdW is close kin to rev-vdW-DF2, so their agreement shows little. RPBE has no dispersion, so it binds large fragments too weakly, to the slab and to each other. A star marks what is adsorbed. Energies are electronic, with no zero-point energy unless they say so. PET-MAD ran with D3 dispersion. The slab is Rh100, with its lowest 50 atoms held, in a cell of 1.57 nm² by 25 Å, with a dipole correction. Its k-mesh is 2×2 shifted for structures and 3×3 for energies, which are extrapolated from a Gaussian smearing of 0.2 eV. Each energy had a search for lower electronic states. rev-vdW-DF2's also tested for a magnet, and the other methods have spin only where it found one. In a bond or a structure the slab's atoms are marked (s) and the layer's (l), and z is from the slab's highest atom under the layer alone. Atoms count as bonded within 1.22 times the sum of their covalent radii plus 0.1 Å, and hollows of different stacking aren't told apart. Wavenumbers are with the slab held still, so by the reduced mass the stretch of a bond to one of its atoms is too low, by up to about half where that atom is much the lighter. The layer is held still too, so the stretch of a heavy atom's bond to one of its light atoms can be several times too low. The layer's copies are spectators, and whatever the equation names is added to them. Every structure has that same count, which stay whole on the slab but are arranged anew, and its energy is taken against the layer alone, as its own search arranged it, which needn't be the lowest way. What is added can squeeze the spectators into the rest of a small cell, which can cost more than on a wide face at this coverage. Only a metal atom that is added, bare or in a complex, may bond to spectators, and not if one of its ligands is their like. Any other bond to one counts as another species, and so as another step. Whether such a layer would form, or last at a process's temperature, isn't tested here. Each reactant and product is at its lowest found, in a cell of its own with the whole layer.", "the_layer_alone_in_rev-vdW-DF2": {"copies_by_their_bonds": {"C to 1 Rh (×5)": 3}}, "search": "The learned potential PET-MAD began 18 scans and 40 guesses with the bonds half made, tried tops in 112 further arrangements of the spectators, and refined the lowest. DFT tried 3 of its lowest paths, and a lower one may exist. Moves between sites, of the spectators too, are taken to be faster than the step.", "known_errors": ["Against 15 barriers of small molecules on Ru, Rh, Ir and NiAl, derived from measurements (three are those of functionals that match molecular beams, one of them RPBE), the mean absolute error was 0.41 eV (46% of the mean size) in rev-vdW-DF2, 0.50 (55%) in r²SCAN+rVV10, 0.35 (39%) in optB88-vdW and 0.16 (18%) in RPBE. On average rev-vdW-DF2 put the 7 from the gas 0.56 eV (77%) too low, the 5 splittings on the surface 0.29 eV (31%) too low and the 3 recombinations 0.28 eV (22%) too high. In rev-vdW-DF2, 29 differences between them of over 0.2 eV (0.87 on average) were 58% off, and 86% had the right sign. So rev-vdW-DF2 missed our pass mark (0.2 eV and 25%, with differences under 50% off and 85% right in sign). RPBE met it. Trends between faces are barely tested. No measured case had a halogen, a precursor or a large ligand, or was on Mo or a silicide.", "That check is of clean faces. Among spectators only two values were checked, water's binding among O on Ru and CO's barrier to burning among O on Rh (with 0.44 of a layer, against the measured 0.5), and the mean absolute error was 0.18 eV (20% of the mean size) in rev-vdW-DF2, 0.33 (37%) in r²SCAN+rVV10, 0.18 (21%) in optB88-vdW and 0.27 (30%) in RPBE. These are too few for a pass.", "A lower arrangement may exist. A fragment that is no step's reactant has seldom had such a start.", "Of 161 random states and tops on covered faces, a search twice as long from another seed found one lower by over 0.1 eV for 29 (18%), by 1.12 eV at most, and only a higher one for 25. It found one for 1 of the 2 that had none.", "In 14 random cases with no spin in the narrower cells, VASP's r²SCAN+rVV10 gave the saddles' heights over their two ends within 0.008 eV of this program's on average (1.0% of their mean size), and 0.04 eV at worst."], "outcome": "The top is a saddle that was converged on DFT's forces, with a negative curvature along its mode. DFT relaxations from its two sides gave the structures before and after it. Those could stop at 0.05 eV/Å, so either may be a shelf and no true minimum.", "top_above_the_reactants_eV": {"covered": {"rev-vdW-DF2": 0.72, "r²SCAN+rVV10": 0.71, "optB88-vdW": 0.84, "RPBE": 0.92, "range": "0.21 eV, 26% of their mean size (0.13 eV without RPBE)"}, "clean": {"rev-vdW-DF2": 0.7, "r²SCAN+rVV10": 0.67, "optB88-vdW": 0.81, "RPBE": 0.85}}, "top_above_the_free_molecule_eV": {"covered": {"rev-vdW-DF2": -0.53, "r²SCAN+rVV10": -0.78, "optB88-vdW": -0.51, "RPBE": 1.07, "range": "1.85 eV, 256% of their mean size (0.27 eV without RPBE)", "signs": "differ, but only by RPBE's"}, "clean": {"rev-vdW-DF2": -1.01, "r²SCAN+rVV10": -1.32, "optB88-vdW": -0.92, "RPBE": 0.49}}, "rise_of_the_top_from_the_clean_face_eV": {"rev-vdW-DF2": 0.47, "r²SCAN+rVV10": 0.54, "optB88-vdW": 0.41, "RPBE": 0.58, "range": "0.17 eV, 34% of their mean size (0.13 eV without RPBE)", "signs": "agree"}, "rates": {"about": "By transition-state theory, at kT/h over the highest in free energy of the top and the two sides, with no tunnelling, diffusion or count of equivalent paths. Where two fragments meet, a constant is per site, and is to be multiplied by both coverages. The adsorbate's atoms vibrate harmonically on a rigid slab, with imaginary modes and those under 50 cm⁻¹ raised to that, which understates the entropy of what is loosely bound. They leave out the layer's own vibrations and the entropy of its arrangements. The products apart have no energy here, so no rise to them is counted.", "°C": [200, 300, 400], "forward": {"rev-vdW-DF2_zero_point_change_to_the_top_eV": -0.16, "rev-vdW-DF2_prefactor_over_the_top_at_300_°C_per_s": "2.9e+12", "log10_rate_constant_per_s": {"rev-vdW-DF2": [6.5, 7.5, 8.3], "r²SCAN+rVV10": [6.5, 7.6, 8.4], "optB88-vdW": [5.1, 6.4, 7.4], "RPBE": [4.3, 5.7, 6.8], "range": [2.2, 1.9, 1.6], "range_without_RPBE": [1.4, 1.2, 1.0]}}, "from_the_gas": {"about": "Of an ideal gas that is trapped at every collision, and then either leaves or takes this step, on 15 sites a nm². It assumes a free way to where the path begins, which may be a ready hole in the layer, so the real chance may be orders of magnitude lower.", "collisions_per_site_and_s_at_10_Pa": [10000.0, 9500.0, 8700.0], "log10_chance_per_collision_if_the_way_in_is_free": {"rev-vdW-DF2": [0.0, -0.1, -0.3], "r²SCAN+rVV10": [0.0, 0.0, 0.0], "optB88-vdW": [0.0, -0.1, -0.5], "RPBE": [-15.4, -13.5, -12.1], "range": [15.4, 13.5, 12.1], "range_without_RPBE": [0.0, 0.1, 0.5]}}}, "in_rev-vdW-DF2": {"apart": {"(CH3)2NNH2*": "N to 1 Rh", "H*": "H to 3 Rh"}, "along_the_path": {"before": {"eV_against_the_top_on_the_structures_mesh": -0.7, "parting_C1–H4_Å": 1.13, "bonded": "N to 1 Rh"}, "top": {"eV_against_the_top_on_the_structures_mesh": 0.0, "parting_C1–H4_Å": 1.55, "bonded": "C to 1 Rh; H to 1 Rh; N to 1 Rh"}, "after": {"eV_against_the_top_on_the_structures_mesh": -0.65, "parting_C1–H4_Å": 2.54, "bonded": "C to 1 Rh; H to 3 Rh; N to 1 Rh"}}, "at_the_top": {"bonds_to_the_slab_Å": {"C1–Rh(s)": [2.34], "H4–Rh(s)": [1.66], "N10–Rh(s)": [2.16]}, "own_bonds_Å": {"C1–N5": 1.43, "N5–C6": 1.45, "N5–N10": 1.45}, "bader_charge_e": 0.14, "bader_charges_e": {"C1": 0.24, "N5": -0.68, "C6": 0.32, "N10": -0.65}, "work_function_eV": {"the_layer_alone": 4.02, "with_it": 3.61}, "wavenumbers_cm-1": "953i 71 90 125 156 231 271 340 390 415 452 560 607 715 797 959 1003 1078 1085 1106 1116 1242 1344 1377 1390 1412 1421 1549 1730 2687 2946 2964 3027 3036 3244 3359", "to_the_nearest_spectators_Å": ["H2–H(l) 1.94", "H9–H(l) 2.35", "H9–H(l) 2.76"], "structure_Å": "C1 0.00 0.00 2.28; H2 0.05 -0.88 2.93; H3 1.00 0.44 2.17; H4 -0.86 -0.73 1.21; N5 -0.91 0.94 2.85; C6 -2.25 0.42 3.10; H7 -2.85 1.18 3.62; H8 -2.16 -0.47 3.74; H9 -2.76 0.15 2.14; N10 -0.98 2.13 2.04; H11 -0.08 2.63 2.14; H12 -1.71 2.75 2.44; Rh(s) 0.14 -0.30 -0.04; Rh(s) -1.23 2.04 -0.10; H(l) 0.00 -2.74 2.37; H(l) -4.98 -0.51 2.52; H(l) -3.94 -2.32 2.52"}}, "notes": ["Some of the clean face's values are from a cell of another width.", "In RPBE the reactant lies above the free molecule at this structure, so barriers and rates from that state mean little there."], "doubts": ["The barrier to getting through the layer from the gas has no estimate here, and may be what limits this step."], "run_times": ["a search for a fragment's layers with the learned potential PET-MAD (160 atoms): 1,438 s on 16 vCPUs (AMD EPYC).", "anneals by molecular dynamics, and relaxations with a learned potential, and not DFT (130 atoms): 100 s on one shared H100.", "relaxations with a learned potential, and not DFT (130 atoms): 1 s on one shared H100.", "rev-vdW-DF2 relaxation of a slab in our DFT code, 4 runs (130 atoms): 118 to 147 s each on 16 vCPUs (AMD EPYC).", "rev-vdW-DF2 single point on a slab in our DFT code, with a search for lower electronic states, 3 runs (130 to 142 atoms): 117 to 1,252 s each on 16 vCPUs (AMD EPYC, Intel Xeon).", "a search for a fragment's poses with the learned potential PET-MAD (112 atoms): 608 s on 16 vCPUs (AMD EPYC).", "a search for a step's saddles with the learned potential PET-MAD, 2 runs (112 to 142 atoms): 1,105 to 3,001 s each on 16 vCPUs (AMD EPYC, Intel Xeon).", "a search for a fragment's poses among spectators with the learned potential PET-MAD (142 atoms): 552 s on 16 vCPUs (Intel Xeon).", "rev-vdW-DF2 search for a saddle and its ends in our DFT code, with the learned potential PET-MAD choosing the steps (142 atoms): 2,212 s on 16 vCPUs (Intel Xeon).", "r²SCAN+rVV10 single point on a slab in our DFT code, with a search for lower electronic states, 2 runs (130 to 142 atoms): 287 to 1,045 s each on 16 vCPUs (AMD EPYC, Intel Xeon).", "optB88-vdW single point on a slab in our DFT code, with a search for lower electronic states, 2 runs (130 to 142 atoms): 89 to 123 s each on 16 vCPUs (AMD EPYC).", "RPBE single point on a slab in our DFT code, with a search for lower electronic states, 2 runs (130 to 142 atoms): 79 to 193 s each on 16 vCPUs (AMD EPYC, Intel Xeon).", "rev-vdW-DF2 force constants of an adsorbate by finite differences in our DFT code, 2 runs (142 atoms): 1,852 to 2,053 s each on 16 vCPUs (Intel Xeon)."]}